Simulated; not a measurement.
{"formula": "MnC9H6O5·H2O", "space_group": "P2_1", "property": "a calculation that gave no result", "of": {"calculation": "magnetocrystalline anisotropy", "settings": {"functional": "r2SCAN", "self-consistent": false}}, "method": {"name": "magnetocrystalline anisotropy, for the crystal as relaxed in r²SCAN+rVV10", "program": "dft"}, "notes": ["The remaining notes are on the crystal's structure and ground state.", "Without a U, the gap in r²SCAN+rVV10 of a compound with moments on an open d shell can be several times too narrow.", "r²SCAN+rVV10 can choose the wrong magnetic order, or give one to a crystal that really has none."], "structure": {"cell": {"a": 5.068, "b": 9.323, "c": 9.577, "beta": 87.67}, "sites": [["Mn", "2a", 0.2191, 0.0066, 0.4474], ["H", "2a", 0.0286, 0.7923, 0.6107], ["H", "2a", 0.1215, 0.6836, 0.033], ["H", "2a", 0.2197, 0.3625, 0.4519], ["H", "2a", 0.1715, 0.6187, 0.2742], ["H", "2a", 0.1629, 0.2213, 0.1626], ["H", "2a", 0.4061, 0.7127, 0.1648], ["H", "2a", 0.4367, 0.0571, 0.0643], ["H", "2a", 0.4879, 0.9081, 0.8493], ["C", "2a", 0.0219, 0.2692, 0.9603], ["C", "2a", 0.0423, 0.3576, 0.8428], ["C", "2a", 0.1856, 0.2894, 0.0713], ["C", "2a", 0.239, 0.4644, 0.8343], ["C", "2a", 0.2863, 0.5657, 0.7151], ["C", "2a", 0.289, 0.7169, 0.2632], ["C", "2a", 0.3819, 0.3935, 0.0647], ["C", "2a", 0.4089, 0.4771, 0.9455], ["C", "2a", 0.4852, 0.7247, 0.3778], ["O", "2a", 0.046, 0.385, 0.4151], ["O", "2a", 0.095, 0.6051, 0.6415], ["O", "2a", 0.1204, 0.8403, 0.2668], ["O", "2a", 0.3633, 0.1188, 0.6165], ["O", "2a", 0.5167, 0.6127, 0.6943], ["O", "2a", 0.5077, 0.3344, 0.5453]], "relaxed_in": "r²SCAN+rVV10", "starting_structure": "a measured one from the Crystallography Open Database"}, "ground_state": {"method": "r²SCAN+rVV10", "program": "dft", "energy_above_hull_meV_per_atom": 181, "magnetic_order": "antiferromagnetic"}, "notes_on_the_results": {"notes": ["The anisotropy is not settled, since spin–orbit coupling cants the spins or mixes the levels too strongly for second variation to hold. Second variation gives K = 0.0031 MJ/m³, which isn't given as a value. Spin–orbit coupling is added to the collinear state by second variation. In r²SCAN the spin moments within atomic spheres are Mn ±4.10 μB. Without spin–orbit coupling, and on a rough k-mesh, the gap is about 2.3 eV. The finest k-mesh has 96 points, with 468 empty bands and a smearing of 0.05 eV.", "The remaining notes are on the crystal's structure and ground state.", "Its volume ends 8% smaller than in the measured structure from which it began. The calculation leaves out thermal and zero-point expansion."]}, "run_times": {"this_calculation": ["r²SCAN single point with force-theorem magnetic anisotropy, 2 runs (96 atoms, 12 k-points, spin-polarised): 7.2 min and 31 min (96-point k-mesh for the non-self-consistent bands) on 16 vCPUs (AMD EPYC).", "pymatgen, Ewald sums of magnetic dipoles: 1 s on 4 vCPUs (AMD EPYC).", "Together these used 10 vCPU-hours."]}}